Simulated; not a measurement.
{"formula": "Cr3O4", "space_group": "I4_1/amd", "property": "Bader charges", "method": {"name": "r²SCAN+U (U = 1 eV on Cr), with Bader's analysis of the density", "program": "our DFT code", "known_error": "In our tests on over 100 crystals, our DFT code's and VASP's mean charges of an element differed by 0.01 e in the median, and by about 0.3 e at most, in perchlorates, where our DFT code's match a calculation with all the electrons."}, "notes": ["Sites are numbered by element in the order of the structure's list, and are given only where an element's atoms differ by 0.05 e or more.", "A Bader charge is not an oxidation state: in a salt it's usually smaller, and in an alloy it also counts how the atoms share the space.", "Our own script averages the atoms' charges, and gives any maximum of the density on a bond between two like atoms of a non-metal or metalloid to those atoms.", "The remaining notes are on the crystal's structure and ground state.", "In our tests on oxides, the gap in r²SCAN with a U missed measured ones by 0.5 eV on average, and was about as often too wide as too narrow.", "r²SCAN+U can choose the wrong magnetic order, or give one to a crystal that really has none."], "caution": "The crystal's structure or ground state is in some doubt; see the notes after the results.", "values": {"mean_charges_e": {"Cr": 1.72, "O": -1.29}, "charges_of_unlike_sites_e": {"Cr1": 1.51, "Cr2": 1.83}, "mean_basin_volumes_Å3": {"Cr": 8.8, "O": 11.6}}, "structure": {"origin_choice": 2, "cell": {"a": 6.201, "c": 7.571}, "sites": [["Cr", "4a", 0, 0.75, 0.125], ["Cr", "8d", 0, 0, 0.5], ["O", "16h", 0, 0.0443, 0.2391]], "relaxed_in": "r²SCAN+U (U = 1 eV on Cr)", "starting_structure": "a calculated one from the Open Quantum Materials Database"}, "ground_state": {"method": "r²SCAN+U", "program": "our DFT code", "energy_above_hull_meV_per_atom": 81, "magnetic_order": "antiferromagnetic", "kind_of_order_is_decided_in_this_method": false}, "notes_on_the_results": {"notes": ["The remaining notes are on the crystal's structure and ground state.", "The lowest calculated mixture of competing phases rests on the fitted energy of Cr, with which that metal's compounds are usually off by 0.1 eV for each of its atoms, and seldom by over 0.3. Alloys and other metal-rich compounds of Cr are left out in r²SCAN+U, and one of them might lower the mixture.", "The magnetic order is undecided, since the states that were compared may fill their orbitals differently.", "In its magnetic order, a distortion shifts atoms by up to 0.03 Å, which is averaged out in the structure that is given."]}, "run_times": {"this_property": ["Our DFT code, r²SCAN+U single point with Bader charges (14 atoms, 7×7×7 k-mesh, spin-polarised): 41 s on 16 vCPUs (AMD EPYC)."]}}